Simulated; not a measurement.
{"formula": "Rb3YBi2S6", "space_group": "C2/m", "property": "orbital make-up of the electronic states", "method": {"name": "r²SCAN+rVV10, with Löwdin's projections of the states", "program": "our DFT code", "known_error": "In our tests on 61 crystals, our DFT code and VASP agreed within 0.05 eV on a centre and 1 point on a share nine times in ten, but another choice of orbitals often changes a share by 10 to 60% of itself, and typically moves a centre by 0.1 eV, or by 0.3 for an early metal's d and 0.7 for a metal's p."}, "notes": ["Our DFT code projects the states on free atoms' orbitals, made orthogonal by Löwdin's method, and our own script averages over energy, so counts and shares are approximate.", "A shell's centre is the mean energy of the middle 80% of its filled states, over all its element's atoms, and its marks are the means around their 10% and 90% points. Its count includes its share of the bonds, so a formally empty shell has one too.", "Energies are from the valence-band top, and states are counted down to −17 eV. A shell may have gaps between its marks, so its centre is a mean and needn't be a level. Weight in a distant band can pull a mark far out, and the centre too.", "The shares of the highest filled and the lowest empty state are means over any states that are degenerate with them. Those within 0.3 eV can differ, since a flatter band nearby can outweigh that state.", "The rest of the states lies in shells that aren't named, such as most elements' outer s, or in no orbital, as between the atoms. Most metals' empty p shells aren't projected on, so their neighbours' counts and shares take in part of that weight.", "The d shell of Y is wide enough to take in part of the neighbours' states, so its weight in the filled states can be too high.", "These states are calculated without spin–orbit coupling, which would split Bi 6p and Rb 4p.", "The remaining notes are on the crystal's structure and ground state.", "Without spin–orbit coupling, the gap in r²SCAN+rVV10 of a compound of Pb, Bi or Po can be far wider than the real one, as it is in PbTe and Bi₂Te₃.", "With spin–orbit coupling a gap in r²SCAN+rVV10 is usually too narrow, so it needn't be nearer the real one than the gap without."], "values": {"filled_shells": {"Rb 4p": {"electrons_per_atom": 6.0, "centre_eV": -10.43, "lower_mark_eV": -10.9, "upper_mark_eV": -10.2}, "Y 4d": {"electrons_per_atom": 1.7, "centre_eV": null, "lower_mark_eV": null, "upper_mark_eV": -0.7}, "Bi 6s": {"electrons_per_atom": 2.0, "centre_eV": -9.5, "lower_mark_eV": -12.9, "upper_mark_eV": -2.3}, "Bi 6p": {"electrons_per_atom": 2.1, "centre_eV": null, "lower_mark_eV": null, "upper_mark_eV": -2.2}, "S 3p": {"electrons_per_atom": 4.9, "centre_eV": -1.68, "lower_mark_eV": -3.5, "upper_mark_eV": -0.6}}, "shares_within_0.3_eV_of_the_valence_band_top_percent": {"S 3p": 82, "Bi 6s": 12, "Y 4d": 2, "Bi 6p": 1, "the rest": 3}, "shares_within_0.3_eV_of_the_conduction_band_bottom_percent": {"Bi 6p": 59, "S 3p": 19, "Y 4d": 1, "the rest": 21}, "shares_of_the_highest_filled_state_percent": {"S 3p": 83, "Bi 6s": 13, "the rest": 3}, "shares_of_the_lowest_empty_state_percent": {"Bi 6p": 57, "S 3p": 18, "the rest": 25}}, "structure": {"cell": {"a": 7.126, "b": 12.341, "c": 7.976, "beta": 107.34}, "sites": [["Rb", "2a", 0, 0, 0], ["Rb", "4g", 0, 0.3304, 0], ["Y", "2d", 0, 0.5, 0.5], ["Bi", "4h", 0, 0.1664, 0.5], ["S", "4i", 0.2411, 0, 0.7001], ["S", "8j", 0.2291, 0.3372, 0.6989]], "relaxed_in": "r²SCAN+rVV10", "starting_structure": "a calculated one from the Alexandria database"}, "ground_state": {"method": "r²SCAN+rVV10", "program": "our DFT code", "energy_above_hull_meV_per_atom": 0, "magnetic_order": "none"}, "notes_on_the_results": {"notes": ["Part of Y 4d lies far down, among the s bands, which pull its lower mark down to −11.7 eV, and can pull its centre too, which comes out at −3.17 eV, so neither is given as a value.", "Part of Bi 6p lies far down, among the s bands, which pull its lower mark down to −11.5 eV, and can pull its centre too, which comes out at −3.88 eV, so neither is given as a value.", "The highest energy at which Rb 4p holds most of the states is −10.03 eV, with no empty range between that and the next filled states."]}, "run_times": {"this_property": ["Our DFT code, r²SCAN+rVV10 single point with density of states (12 atoms, 100 k-points, 800-point k-mesh for the density of states): 54 s on 16 vCPUs (Intel Xeon)."]}}